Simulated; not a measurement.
{"formula": "C12H20N2O5", "space_group": "P-1", "property": "spin–orbit splittings at the band edges", "method": {"name": "r²SCAN with spin–orbit coupling", "program": "dft", "known_error": "In our tests on 11 semiconductors with no atom heavier than tellurium, r²SCAN's split-off energies were typically 5% under the measured ones (in Carrier and Wei, arXiv:cond-mat/0403409), while its gaps are usually too narrow, and its spin splittings have had only one test against measurement (Sakano et al., arXiv:1205.3005)."}, "notes": ["The bands, and so the gap, were made self-consistent with spin–orbit coupling, with no atom moved.", "The crystal has an inversion, which with time reversal keeps every level twofold, so no band's spins are split.", "Coordinates of k are in the reciprocal axes of the conventional cell."], "caution": "The crystal's structure or ground state is in some doubt; see the notes after the results.", "values": {"r²SCAN_gap_without_the_coupling_eV": 1.68, "r²SCAN_gap_with_the_coupling_eV": 1.68, "valence_top_at": "near k = (0.31, 0.42, −0.42)", "conduction_bottom_at": "near k = (0.25, −0.33, 0.17)", "valence_spin_splitting_meV": 0, "valence_spin_splitting_coefficient_α_eV_Å": 0, "conduction_spin_splitting_meV": 0, "conduction_spin_splitting_coefficient_α_eV_Å": 0}, "structure": {"cell": {"a": 4.797, "b": 11.391, "c": 11.389, "alpha": 82.84, "beta": 91.94, "gamma": 80.9}, "sites": [["C", "2i", 0.0096, 0.3804, 0.2352], ["C", "2i", -0.0136, 0.8569, 0.4611], ["C", "2i", 0.0518, 0.6178, 0.2886], ["C", "2i", 0.1288, 0.4485, 0.646], ["C", "2i", 0.1435, 0.5739, 0.6748], ["C", "2i", 0.1825, 0.4479, 0.1687], ["C", "2i", 0.2037, 0.5715, 0.1992], ["C", "2i", 0.2791, 0.8402, 0.9427], ["C", "2i", 0.2613, 0.8495, 0.074], ["C", "2i", 0.2997, 0.8297, 0.4945], ["C", "2i", 0.3679, 0.7518, 0.6134], ["C", "2i", 0.4493, 0.7446, 0.1495], ["H", "2i", -0.0012, 0.709, 0.7854], ["H", "2i", 0.1031, 0.2264, 0.5319], ["H", "2i", 0.0409, 0.8547, 0.0979], ["H", "2i", 0.0564, 0.7087, 0.3063], ["H", "2i", 0.1221, 0.0861, 0.4781], ["H", "2i", 0.1609, 0.9208, 0.89], ["H", "2i", 0.1861, 0.7631, 0.9216], ["H", "2i", 0.2537, 0.0491, 0.675], ["H", "2i", 0.2475, 0.7913, 0.6822], ["H", "2i", 0.3326, 0.9319, 0.0938], ["H", "2i", 0.2388, 0.9917, 0.3002], ["H", "2i", 0.3327, 0.2565, 0.875], ["H", "2i", 0.3839, 0.9125, 0.4998], ["H", "2i", 0.4154, 0.585, 0.5466], ["H", "2i", 0.4117, 0.7842, 0.4266], ["H", "2i", 0.4084, 0.2536, 0.3612], ["H", "2i", 0.4429, 0.7558, 0.2431], ["H", "2i", 0.3685, 0.2601, 0.0891], ["H", "2i", 0.4731, 0.583, 0.0699], ["H", "2i", 0.3955, 0.0822, 0.2196], ["O", "2i", -0.0525, 0.9156, 0.3417], ["O", "2i", 0.279, 0.4107, 0.5672], ["O", "2i", 0.3253, 0.4108, 0.086], ["O", "2i", 0.5657, 0.8269, 0.9087], ["O", "2i", 0.4105, 0.028, 0.2945], ["N", "2i", 0.3124, 0.6309, 0.6083], ["N", "2i", 0.3798, 0.6276, 0.1343]], "relaxed_in": "r²SCAN+rVV10", "starting_structure": "a measured one from the Crystallography Open Database"}, "ground_state": {"method": "r²SCAN+rVV10", "program": "dft", "energy_above_hull_meV_per_atom": 154, "magnetic_order": "none"}, "notes_on_the_results": {"notes": ["Without the coupling, neither edge is a threefold level that lies clear of the other bands, so no split-off energy is given.", "The remaining notes are on the crystal's structure and ground state.", "The crystal's relaxation moved far from the starting structure.", "Its volume ends 9% smaller than in the measured structure from which it began. The calculation leaves out thermal and zero-point expansion.", "In our tests on crystals of molecules, so narrow a gap in r²SCAN+rVV10 was typically 25 to 40% narrower than HSE06's, which may itself be too narrow."]}, "run_times": {"this_property": ["r²SCAN single point, 2 runs (78 atoms): 11 s (16 k-points) and 27 s (72 k-points) on 16 vCPUs (Intel Xeon).", "r²SCAN single point with band energies, 2 runs (78 atoms, 16 k-points): 19 s (bands at 60 k-points) and 43 s (bands at 76 k-points) on 16 vCPUs.", "r²SCAN+SOC single point with band energies (78 atoms, 16 k-points, with a search for the band edges over many further k-points): 51 s on 16 vCPUs (Intel Xeon).", "Together these used 40 vCPU-minutes."]}}